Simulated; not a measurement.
{"formula": "Y2Fe5Si4", "space_group": "Fmmm", "property": "plasma frequency and Fermi velocity", "method": {"name": "r²SCAN", "program": "The DFT code and BoltzTraP2 26.3.1", "known_error": "In our tests on 28 metals, its plasma frequencies missed the measured ones by 13% in the median and were mostly too high, most of all in the magnets Fe and FeSn, at 1.7 and 2.6 times the measured."}, "notes": ["BoltzTraP2 interpolated the bands from 220 irreducible k-points. The sums over the Fermi surface are at 300 K, without spin–orbit coupling. The plasma frequency is Drude's, unscreened. All electrons are taken to have one mean free path λ, which isn't calculated. Correlations that make electrons heavier are left out.", "These are the figures of the magnetic order that is given, and can change much with that order.", "The remaining notes are on the crystal's structure and ground state.", "r²SCAN puts the magnetic metals Cr, Fe and Co too low in energy beside many of their compounds, so one that has been made can seem unstable, most of all where that element is among its competing phases.", "r²SCAN can give a metal moments that are too large, or that the real one lacks, and can choose the wrong order."], "structure": {"cell": {"a": 5.356, "b": 9.269, "c": 13.567}, "sites": [["Y", "8i", 0, 0, 0.3624], ["Fe", "4a", 0, 0, 0], ["Fe", "8e", 0.25, 0.25, 0], ["Fe", "8f", 0.25, 0.25, 0.25], ["Si", "16m", 0, 0.1475, 0.1338]], "relaxed_in": "r²SCAN", "starting_structure": "a calculated one from the Alexandria database"}, "values": {"plasma_frequency_eV": 1.79, "rms_fermi_velocity_1e5_m_per_s": 2.25, "resistivity_times_mean_free_path_1e-16_ohm_m2": 37.1, "lowest_plasma_frequency_eV": 1.37, "highest_plasma_frequency_eV": 2.02, "resistivity_times_mean_free_path_along_best_axis_1e-16_ohm_m2": 31.1, "resistivity_times_mean_free_path_along_worst_axis_1e-16_ohm_m2": 59.7, "spin_polarisation_of_current_percent": 17}, "ground_state": {"method": "r²SCAN", "program": "dft", "energy_above_hull_meV_per_atom": 117, "magnetic_order": "ferrimagnetic"}, "notes_on_the_results": {"notes": ["The plasma frequency is 2.02 eV along a, 1.91 along b and 1.37 along c, with a root mean square of 1.79.", "The resistivity times λ is 31.1 × 10⁻¹⁶ Ω m² along a, 31.3 along b and 59.7 along c, with a harmonic mean of 37.1.", "The mean plasma frequency is 1.37 eV for the majority spin and 1.15 eV for the minority spin, which add in squares. In these sums the two spins have 0.21 and 0.16 states per eV and atom, with root-mean-square velocities of 2.26 and 2.23 × 10⁵ m/s. With one relaxation time, the current's spin polarisation is 17%, in favour of the majority spin."]}, "run_times": {"this_property": ["r²SCAN single point with band energies, 3 runs (11 atoms, 600 k-points, spin-polarised): from 20 s (bands at 88 k-points) to 34 s (bands at 320 k-points) on 16 vCPUs (AMD EPYC), summing to 76 s.", "BoltzTraP2, band interpolation and Boltzmann transport, 2 runs (11 atoms, 13 bands): 4 s (88 irreducible k-points) and 4 s (220 irreducible k-points) on 4 vCPUs (AMD EPYC).", "Together these used 21 vCPU-minutes."]}}